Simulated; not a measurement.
{"formula": "Mg2AlTaN4", "space_group": "Pmn2_1", "property": "large polarons", "method": {"name": "r²SCAN, by Fröhlich's model and Feynman's solution of it, from the band masses, the Born charges and the vibrations at Γ", "program": "dft", "known_error": "In our tests on six simple semiconductors and halides, the electrons' coupling lay within 20% of the value that follows from measurements in five (listed by Devreese, arXiv:cond-mat/0004497) and was half of it in CuCl (whose measured phonon we took from memory), and holes, edges of d or f bands and compounds of Pb, Bi or Po weren't tested."}, "notes": ["Spin–orbit coupling is left out. Where an edge is made of the levels of Ta, other than s levels, it can change that carrier's mass severalfold, and the other values change with the mass.", "Masses are in electron masses, at the polar phonons' energy from each band edge, and α is the Fröhlich coupling. The model leaves out short-range forces, which can trap a carrier whatever its α.", "Here k is in the reciprocal vectors of the cell that is given.", "The remaining notes are on the crystal's structure and ground state.", "The gap in r²SCAN is typically 20 to 30% too narrow, by our tests."], "values": {"electron_frohlich_coupling": 1.24, "electron_polaron_binding_meV": 119, "electron_polaron_mass_m_e": 1.3, "hole_frohlich_coupling": 1.7, "hole_polaron_binding_meV": 164, "hole_polaron_mass_m_e": 2.6, "mean_longitudinal_polar_phonon_meV": 94}, "structure": {"cell": {"a": 6.572, "b": 5.822, "c": 5.156}, "sites": [["Mg", "4b", 0.2498, 0.1669, 0], ["Al", "2a", 0, 0.3327, 0.4915], ["Ta", "2a", 0, 0.6586, 0.9934], ["N", "2a", 0, 0.3492, 0.1252], ["N", "2a", 0, 0.6388, 0.6194], ["N", "4b", 0.2466, 0.1827, 0.589]], "relaxed_in": "r²SCAN", "starting_structure": "a calculated one from the Alexandria database"}, "ground_state": {"method": "r²SCAN", "program": "dft", "energy_above_hull_meV_per_atom": 54, "magnetic_order": "none"}, "notes_on_the_results": {"notes": ["ε∞ is 4.75 and ε₀ is 9.12, and 1/ε∞ − 1/ε₀, as a mean over directions, is 0.100. The longitudinal polar modes that screen most lie between 65 and 108 meV.", "Electrons, at a point near k = (0, 0.28, 0): the conductivity mass is 1.0, and α uses ⟨√m⟩² = 1.1. Summed over the polar modes, α is 1.24, and with a mean phonon of 94 meV the length √(ħ/2mω) is 6.2 Å. The polaron is bound by 119 meV, and its mass is 1.3.", "Holes, at a point near k = (0, 0, 0.43): the conductivity mass is 1.9, and α uses ⟨√m⟩² = 2.0. Summed over the polar modes, α is 1.70, and with a mean phonon of 94 meV the length √(ħ/2mω) is 4.6 Å. That is only a few atomic spacings, so the model's values are rough. The polaron is bound by 164 meV, and its mass is 2.6. Another valley at a point near k = (0.5, 0.25, 0.38), 0.10 eV further from the gap, is left out."]}, "run_times": {"this_property": ["r²SCAN DFPT Γ-point phonons, permittivity and Born charges with their ground state (16 atoms, 48 k-points, further k-points of its own for the field's response): 31 s on 16 vCPUs (Intel Xeon).", "r²SCAN single point with band energies, 2 runs (16 atoms, 48 k-points): 12 s (bands at 98 k-points) and 14 s (bands at 106 k-points) on 16 vCPUs (Intel Xeon).", "r²SCAN single point with band energies, 4 runs (16 atoms, 48 k-points): from 15 s (bands at 1 k-point) to 21 s (bands at 33 k-points) on 4 vCPUs (Intel Xeon), summing to 77 s.", "Together these used 20 vCPU-minutes."]}}